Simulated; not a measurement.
{"what": "Modifying a surface, as before an etch: O replaced by 2 F, on a rearranged form of fluorinated wurtzite ZnO(10-10), with F", "coverage": "2 exchanges in the cell, which is 1.5 per nm², or 1/4 for each (1×1) cell of the unreconstructed face", "series": "The coverage changes, through 1, 2, 3, 4 and 6 in the cell.", "method": "Plane-wave PAW DFT in our DFT code, with a smooth cutoff centred on 570 eV, a Γ-centred 2×2 mesh, a dipole correction, and Gaussian smearing of 0.02 eV, extrapolated to zero. Slabs and gases were relaxed in r²SCAN+rVV10. RPBE, rev-vdW-DF2 and HSE06 are single points on the r²SCAN+rVV10 structures and lattice, and of those only rev-vdW-DF2 has dispersion. The cell keeps the untreated lattice, so a modified layer can be strained. Energies have no zero-point, thermal or spin–orbit terms, and none is a barrier. Each slab's energy had a search for lower electronic states, spin-polarised ones included (a lighter one in HSE06). Each gas is the lowest of a few shapes, in each functional's own lowest spin, which needn't be the measured ground state.", "starting_surface": "Zn₆₄F₃₂O₄₈, over 134.1 Å². The slab was cut from the bulk crystal, with 4 bilayers, of which the lowest 2 are held. Some of the top layer's O were each exchanged for two F, at places that were sought with the learned potential PET-MAD and ranked in r²SCAN+rVV10. That layer is an oxyfluoride, with about a quarter of the F below the surface. Its back has the same ending, which is held too. All that, and any count in its name, describes the surface as it was first made. A further search with nothing added, on learned potentials and then in DFT, found a rearranged form, which is the start here. Its energy against the first, in eV a cell, is -1.62 in r²SCAN+rVV10, -2.11 in RPBE and -1.62 in rev-vdW-DF2. Back bonds broken: 16 Zn–F and 8 Zn–O. New ones: 8 Zn–F and 12 Zn–O. Atoms other than H, N, O, S and halogens that lie over 1.2 Å from the first places that they best match: 4 Zn (up to 3.6 Å; 2 lifted, by up to 1.5). Its top, from which heights count, lies 0.9 Å above the first form's. A real surface needn't have this form.", "search": "Basin hopping with short anneals, on the learned potentials PET-MAD-XS and PET-MAD-S (1.6), which have no spin, tried 4,407 structures, with the added atoms on the surface, in its bonds and beneath it. From the lowest, 400 more were tried on another learned potential. The lowest from a search that began on the surface as it was first made was a start and a candidate too. The surface's own atoms could move, but none was added or lost beyond the exchange, which fixes only the net composition. A structure didn't count if a molecule had come off, if two like added atoms had bonded, if one lay among the held atoms, or if it stood over 6 Å above the starting top. DFT calculated 21 of them and relaxed 20, with PET-MAD-S choosing the optimiser's steps. The lowest in this cell needn't be the real surface's form, nor one that it can reach.", "known_errors": "This surface's values haven't been checked against measurements. On elemental metals, r²SCAN+rVV10 overbound 14 measured adatoms by a mean 12% of their bonds (0.41 eV), and RPBE erred by 5%. Against nine measured enthalpies of reactions among main-group gases, the bare electronic energies were off by a mean 2% (0.16 eV) in r²SCAN+rVV10, 8% in RPBE, 5% in rev-vdW-DF2 and 2% in HSE06. Against four of tungsten's fluorides, which also lack spin–orbit coupling, r²SCAN+rVV10 overbound by a mean 7% (0.9 eV). Removal energies haven't been checked against measurements, and aren't etch rates. They can jump by several eV between coverages, with how well the hole heals. Of about 1,600 whose remaining atoms another calculation also reached, a fifth were over 10% lower with the rest in its lowest known form. RPBE's removal energies can be far below the others'. In one test each on Si, TiN and HfO₂, relaxing the slabs in RPBE at its own volume raised them by 1, 5 and 19% (up to 0.65 eV), which closed under a fifth of that difference. A second search, twice as hard and from another seed, ended over 0.05 eV a cell above or below the first in 3 of 78 plain overlayers, and in 33 of 76 rebuilt layers. Those 33 differed by a median 3% of the mean reaction energy (0.04 eV), and four by over 10%. On the same structures and one k-point, VASP differed from our DFT code by a mean 0.7% in both 173 reaction energies (0.01 eV) and 100 removal energies (0.03 eV). Lower structures can still have been missed. A rebuilt layer's shift of levels depends on the structure that its search ended in, which all the methods share. In 76 such layers a second search moved it by a mean 22% (0.24 eV) in r²SCAN+rVV10, and by up to 2 eV, with a change of sign. It moved 78 plain overlayers' shifts by a mean 4%, and seven of those by 0.05 to 0.5 eV.", "lowest_structure_in_r²SCAN+rVV10": "Back bonds broken in the cell, besides those of the atoms that were exchanged: 15 (7 of them to the starting surface's bridging OH, NHₓ or F). Added atoms that lie beneath a neighbour: 4. Atoms other than H, N, O, S and halogens that lie over 1.2 Å from the starting places that they best match: 4 Zn (up to 3.7 Å). New bonds among the surface's own atoms: 6 Zn–O and 14 Zn–F. These changes count from the rearranged start. Of the back bonds of the surface as it was first made it breaks fewer (9), so some may only undo that rearrangement.", "reaction_energies_eV (negative is downhill)": [{"reaction": "O(surface) + 2 HF(g) → 2 F(surface) + H₂O(g)", "mean_from_the_starting_surface": {"r²SCAN+rVV10": -1.01, "RPBE": 0.13, "rev-vdW-DF2": -0.55, "HSE06": -0.28}, "methods_on_its_sign": "they disagree, though the two with dispersion agree", "mean_from_1_to_2_in_the_cell": {"r²SCAN+rVV10": -1.11, "RPBE": 0.67, "rev-vdW-DF2": -0.49, "HSE06": 0.09}}, {"reaction": "O(surface) + F₂(g) → 2 F(surface) + 1/2 O₂(g)", "mean_from_the_starting_surface": {"r²SCAN+rVV10": -4.15, "RPBE": -2.91, "rev-vdW-DF2": -3.55, "HSE06": -3.48}, "methods_on_its_sign": "they agree"}], "taking_off_an_atom": {"about": "The energy to take one atom of the surface into the gas, alone or with ligands from within 5 Å. PET-MAD-S ranked up to 12 unlike atoms that have enough within that reach, mostly with only their own and the nearest others, and DFT relaxed what the easiest of those left behind. That had no further search, so each value is an upper bound on its reaction's energy in this cell. A lone atom was taken from a modified site. Bonds and moves are net changes, since a like atom can drop into the hole. Only these products were tried.", "from_this_surface": [{"leaves_as": "ZnF₂(g)", "its_unpaired_electrons_in_r²SCAN+rVV10": 0, "energy_eV": {"r²SCAN+rVV10": 3.19, "RPBE": 1.75, "rev-vdW-DF2": 2.57, "HSE06": 2.52}, "methods_on_the_sign": "they agree", "bonds_cut": {"Zn–F": 4, "Zn–O": 1}, "net_bonds_gained_by_the_rest": {"Zn–F": 2}, "its_ligands": "It had 2 of its 2 ligands already.", "atoms_tried": 12, "largest_move_of_the_rest_Å": 0.57}]}, "the_modified_layer": {"about": "All in r²SCAN+rVV10, as means over each group. For the surface's own atoms, two numbers are the values before and after the modification. Bonds are judged by distance. A back bond joins two of the starting surface's atoms, other than H and terminal groups, and counts as broken once it's 25% longer or another atom has gone into it. ICOHP (more negative for a stronger covalent bond, and not a bond energy) and the bond order ICOBI come from our DFT code's own, still provisional projection, and compare only between bonds of the same elements. Bader's charges are left out where their basins are in doubt. Löwdin's depend on the projection, and show only trends. The starting surface already has atoms like the added ones, so which count as added, here and in the structure, goes only by matching their places, and differs from the net change. That also counts any contact that has only slipped across our limit for a bond, with hardly a move.", "added_atoms": [{"atoms": "4 F, bonded to 3 Zn, with at least one of those over 0.6 Å above it", "height_over_those_Å": -0.17, "Bader_charge_e": -0.78, "Löwdin_charge_e": -0.73, "F–Zn": {"length_Å": 2.086, "range_Å": [1.97, 2.26], "ICOHP_eV": -1.09, "ICOBI": 0.12}}], "net_change_in_the_count_of_F_atoms, by_their_bonds_to_atoms_other_than_H": {"F with 2": -7, "F with 3": 11}, "lowest_and_highest_added_atom_over_the_starting_top_Å": [-3.89, -3.21], "mean_distance_to_the_nearest_like_added_atom_Å": {"F": 2.99}, "the_surface's_atoms": [{"atoms": "8 Zn, bonded to 1 F of the added atoms", "rise_Å": 0.06, "Bader_charge_e": [1.34, 1.4], "change_of_Löwdin_charge_e": 0.03, "back_bonds_an_atom": {"before": 4.0, "kept": 2.9, "broken": 0.4, "lost_in_the_exchange": 0.8, "new": {"F": 0.6}}, "kept_back_bonds": {"to": "F, O", "length_Å": [1.95, 1.965], "ICOHP_eV": [-1.92, -1.91], "ICOBI": [0.233, 0.237]}}, {"atoms": "2 Zn, bonded to 2 F of the added atoms", "rise_Å": 0.12, "Bader_charge_e": [1.39, 1.46], "change_of_Löwdin_charge_e": 0.01, "back_bonds_an_atom": {"before": 4.0, "kept": 3.0, "lost_in_the_exchange": 1.0}, "kept_back_bonds": {"to": "F, O", "length_Å": [1.915, 1.98], "ICOHP_eV": [-1.87, -1.65], "ICOBI": [0.217, 0.197]}}], "broken_back_bonds_in_the_cell": 15}, "levels_eV": {"about": "The edges are the highest filled and lowest empty levels on the mesh, from the vacuum over the top face. The whole slab's are often states of its untreated back, so the upper half's take only levels with a third or more of their weight above about the starting slab's middle, and can jump by 1 eV or more as a level crosses that share. They are a thin slab's, which may be surface states, and aren't the bulk's ionisation energy or electron affinity.", "edges": {"r²SCAN+rVV10": {"before": {"whole_slab": [-7.62, -5.79], "upper_half": [-7.69, -5.79]}, "after": {"whole_slab": [-7.79, -5.98], "upper_half": [-7.8, -5.98]}}, "HSE06": {"before": {"whole_slab": [-8.55, -5.43], "upper_half": [-8.67, -5.43]}, "after": {"whole_slab": [-8.71, -5.61], "upper_half": [-8.73, -5.61]}}}, "rise_of_the_vacuum_level_over_the_held_atoms'_potential": {"r²SCAN+rVV10": 0.19, "RPBE": 0.18, "rev-vdW-DF2": 0.19, "HSE06": 0.18}}, "other_structures": {"others_that_r²SCAN+rVV10_relaxed_to_within_0.01_to_0.2_eV_a_cell": 7, "some_with_other_sites_or_bonds (which needn't be the next lowest)": [{"r²SCAN+rVV10_energy_above_this_one_eV_a_cell": 0.14, "added_atoms": "1 F bonded to 2 Zn; 1 F bonded to 3 Zn; 1 F bonded to 3 Zn, with at least one of those over 0.6 Å above it; 1 F bonded to 4 Zn, with at least one of those over 0.6 Å above it. Broken bonds of the surface's own: 0."}]}, "structure": {"about": "Relaxed in r²SCAN+rVV10, in Cartesian Å, and without its 72 deepest atoms.", "cell": [[12.903, 0.0, 0.0], [0.0, 10.392, 0.0], [0.0, 0.0, 32.0]], "added": ["F 8.04 8.56 12.54", "F 5.13 1.18 12.47", "F 7.24 2.72 11.95", "F 2.75 1.89 11.86"], "others": ["F 12.88 2.57 14.75", "F 0.21 7.81 14.73", "F 3.16 7.46 14.70", "F 6.45 2.58 14.67", "F 9.80 2.60 14.46", "F 6.34 7.11 14.45", "F 9.88 7.23 14.42", "F 3.09 2.08 14.39", "Zn 4.77 2.75 13.76", "Zn 8.09 2.90 13.75", "Zn 8.11 6.89 13.75", "Zn 11.53 7.89 13.60", "Zn 4.64 7.19 13.51", "Zn 1.42 2.41 13.48", "Zn 11.43 2.37 13.47", "Zn 1.66 7.64 13.45", "O 8.11 4.97 13.19", "F 8.03 0.62 13.18", "O 11.24 9.72 13.09", "O 4.77 4.48 13.02", "F 4.88 9.17 12.94", "F 1.74 9.74 12.89", "F 1.57 4.38 12.89", "F 11.33 4.39 12.86", "Zn 6.56 10.06 12.37", "Zn 9.60 10.14 12.31", "O 0.04 7.17 12.23", "O 12.89 1.88 12.22", "Zn 6.44 4.83 12.18", "Zn 12.77 10.33 12.18", "Zn 3.46 0.00 12.15", "O 3.11 7.02 12.15", "Zn 0.00 5.30 12.08", "Zn 9.61 4.96 12.06", "Zn 3.29 5.10 12.04", "F 10.01 1.90 11.95", "F 6.06 6.85 11.89", "F 10.08 6.88 11.86", "O 6.46 9.75 10.42", "Zn 0.01 2.52 10.38", "Zn 0.01 7.76 10.38", "Zn 3.20 7.76 10.37", "O 9.67 9.78 10.33", "O 0.01 9.73 10.32", "O 3.27 9.76 10.32", "O 12.89 4.51 10.31", "Zn 6.44 7.80 10.22", "O 6.42 4.58 10.22", "O 9.68 4.49 10.20", "Zn 9.72 7.84 10.18", "O 3.20 4.53 10.17", "Zn 6.46 2.63 10.14", "Zn 9.69 2.53 10.12", "Zn 3.19 2.61 10.06", "Zn 1.61 10.35 9.40", "Zn 8.03 10.34 9.40", "Zn 11.32 10.35 9.38", "Zn 4.89 10.33 9.37", "Zn 8.04 5.21 9.36", "O 8.07 7.18 9.35", "Zn 1.55 5.22 9.35", "Zn 11.33 5.18 9.34", "O 1.60 7.18 9.34", "O 4.86 1.92 9.34", "Zn 4.84 5.25 9.33", "O 4.81 7.21 9.32", "O 11.34 7.15 9.31", "O 11.35 1.93 9.30", "O 8.06 1.91 9.29", "O 1.56 1.92 9.29"]}, "run_times": ["r²SCAN+rVV10 relaxation of the starting surface in our DFT code, with other functionals' single points, 2 runs (144 atoms): 1,115 to 1,361 s each on 16 vCPUs (AMD EPYC, Intel Xeon).", "r²SCAN+rVV10 relaxations of a gas in our DFT code, with other functionals' single points, 5 runs (2 to 3 atoms): 143 to 1,851 s each on 8 vCPUs (AMD EPYC, Intel Xeon).", "relaxations with the treatment undone, on the learned potential PET-MAD-S (1.6): 144 s on 16 vCPUs (Intel Xeon 6975P-C).", "HSE06 single points in our DFT code, from r²SCAN+rVV10's states, 2 runs (144 to 146 atoms): 53 to 97 s each on one H100.", "basin hopping on the learned potentials PET-MAD-XS and PET-MAD-S (1.6), 2 runs (146 atoms): 1,309 to 2,120 s each on 16 vCPUs (AMD EPYC, Intel Xeon).", "random changes to structures, with no calculation, 2 runs: 7 to 12 s each on 4 vCPUs (AMD EPYC).", "relaxations with a learned potential, and not DFT, 2 runs (146 atoms): 13 to 21 s each on one shared H100.", "r²SCAN+rVV10 relaxations of a coverage's candidates in our DFT code, with other functionals' single points (146 atoms): 3,332 s on 16 vCPUs (AMD EPYC).", "r²SCAN+rVV10 relaxations of the surfaces that products leave behind, in our DFT code, with other functionals' single points (143 atoms): 1,641 s on 16 vCPUs (AMD EPYC 9755)."]}